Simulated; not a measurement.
{"formula": "TlBa2AcF8", "space_group": "I-4m2", "property": "spin–orbit splittings at the band edges", "method": {"name": "r²SCAN with spin–orbit coupling", "program": "dft", "known_error": "In our tests on 11 semiconductors with no atom heavier than tellurium, r²SCAN's split-off energies were typically 5% under the measured ones (in Carrier and Wei, arXiv:cond-mat/0403409), while its gaps are usually too narrow, and its spin splittings have had only one test against measurement (Sakano et al., arXiv:1205.3005)."}, "notes": ["The bands, and so the gap, were made self-consistent with spin–orbit coupling, with no atom moved.", "Coordinates of k are in the reciprocal axes of the conventional cell.", "The remaining notes are on the crystal's structure and ground state.", "Without spin–orbit coupling, the gap in r²SCAN of a halide of Tl or Pb is typically about 10% too narrow.", "With spin–orbit coupling a gap in r²SCAN is usually too narrow, so it needn't be nearer the real one than the gap without."], "values": {"r²SCAN_gap_without_the_coupling_eV": 5.45, "r²SCAN_gap_with_the_coupling_eV": 5.22, "valence_top_at": "zone-boundary point k = (0.5, 0.5, 0.5)", "conduction_bottom_at": "near k = (0.47, 0, 0.01)", "valence_spin_splitting_meV": 4, "conduction_spin_splitting_meV": 34}, "structure": {"cell": {"a": 6.158, "c": 12.453}, "sites": [["Tl", "2a", 0, 0, 0], ["Ba", "2b", 0, 0, 0.5], ["Ba", "2c", 0, 0.5, 0.25], ["Ac", "2d", 0, 0.5, 0.75], ["F", "16j", 0.2293, 0.2504, 0.6351]], "relaxed_in": "r²SCAN", "starting_structure": "a calculated one from the Alexandria database"}, "ground_state": {"method": "r²SCAN", "program": "dft", "energy_above_hull_meV_per_atom": 26, "magnetic_order": "none"}, "notes_on_the_results": {"notes": ["Without the coupling, neither edge is a threefold level that lies clear of the other bands, so no split-off energy is given.", "Spins at the valence edge: the band's two branches lie 3.6 meV apart. The edge is a valley away from the k-points at which time reversal makes them meet, so it has no linear coefficient.", "Spins at the conduction edge: the band's two branches lie 34 meV apart. The edge is a valley away from the k-points at which time reversal makes them meet, so it has no linear coefficient. Of such points the band comes nearest to the edge at the zone-boundary point k = (0.5, 0, 0.5), 14 meV higher, near which its branches part by 2αk, with α of 0.12 eV Å along [2 0 −3], under 0.05 along [0 1 0], and next to nothing at right angles to both."]}, "run_times": {"this_property": ["r²SCAN+SOC single point with band energies (12 atoms, 36 k-points, with a search for the band edges over many further k-points): 2.9 min on 16 vCPUs (Intel Xeon)."]}}